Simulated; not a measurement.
{"series": "Crystals in P6_3/mcm with 4+6 Lu and 6 X in the primitive cell: Hall coefficients", "what_changes": "the element X, and at times its site or the structure's type", "about": "These values are gathered from the members' own records, and the series may have further members that aren't given here. A pair of members is compared in the methods that have both. The methods disagree on it if two put it in opposite orders, each by more than any stated margin, and it's otherwise too close to tell if one is within that margin. Signs are counted likewise. A percentage is null where the mean size is within the margin. Agreement between methods doesn't show that they're right.", "quantities": [{"quantity": "the mean weak-field Hall coefficient at 295 K, for equal mean free paths, in 1e-10 m³/C", "methods_and_checks": ["Plane-wave PAW DFT, on perfect crystals at zero pressure, some of which may really be disordered, or stable only at another pressure or temperature. The main method is r²SCAN. Every method takes the main one's 0 K lattice. The transport is semiclassical, and the scattering isn't calculated: all states are assumed to have equal paths. The mean is a third of the Hall tensor's trace, and is negative for electrons. Our Hall coefficients missed their lab check, which was fixed beforehand for equal paths. In 15 nonmagnetic compounds at room temperature, two of them silicides and none an aluminide, the main method's differed from the measured ones by a median 59%, with one sign wrong, and 5 of 14 elements' signs were wrong too. For equal times the compounds' differed by 57%, with no sign wrong. With the phonons' own scattering they differed by 39%, with no sign wrong, in the 14 that gave a value. Most of the measurements are of films or were read off figures, and three doubtful ones were left out. Other studies of three of our worst misses, which we looked for only afterwards, differ from those used by up to tenfold and lie nearer to ours, so these figures may overstate our errors up to twofold."], "members": [{"member": "Lu5Si3 (P6_3/mcm)", "note": "In HSE06 the program warned of a possible lower state, with a gap or unpaired spins, though true metals can get that warning too. None was searched for.", "r²SCAN": -11.4, "PBEsol": -11.8, "LAK": -11.3, "HSE06": -12.0, "r²SCAN with spin–orbit coupling": -12.1}, {"member": "Lu5Ga3 (P6_3/mcm)"}, {"member": "Lu5Ge3 (P6_3/mcm)", "note": "In HSE06 the program warned of a possible lower state, with a gap or unpaired spins, though true metals can get that warning too. None was searched for.", "r²SCAN": -11.4, "PBEsol": -12.6, "LAK": -10.7, "HSE06": -11.7, "r²SCAN with spin–orbit coupling": -12.1}, {"member": "Lu5In3 (P6_3/mcm)", "note": "In r²SCAN the search couldn't confirm that it has no lower, magnetic state. In HSE06 the program warned of a possible lower state, with a gap or unpaired spins, though true metals can get that warning too. None was searched for. For a field along at least one axis, the Hall coefficient's sign depends on the scattering. In r²SCAN its bands' parts of the mean Hall coefficient for equal paths nearly cancel, so unequal scattering could change even its sign. In r²SCAN and r²SCAN with spin–orbit coupling the Hall tensor's terms change sharply with energy, which our row of energies may not resolve, so at 295 K it may be 10% off or more.", "r²SCAN": 2.59, "PBEsol": 2.98, "LAK": 2.29, "HSE06": 2.65, "r²SCAN with spin–orbit coupling": 1.63}, {"member": "Lu5Sn3 (P6_3/mcm)", "note": "In HSE06 the program warned of a possible lower state, with a gap or unpaired spins, though true metals can get that warning too. None was searched for. At 0 K, finer settings move r²SCAN's Hall tensor for equal paths by over 5% of its largest component. In LAK and r²SCAN with spin–orbit coupling the Hall tensor's terms change sharply with energy, which our row of energies may not resolve, so at 295 K it may be 10% off or more. ", "r²SCAN": -7.41, "PBEsol": -9.38, "LAK": -7.83, "HSE06": -7.73, "r²SCAN with spin–orbit coupling": -9.06}, {"member": "Lu5Ir3 (P6_3/mcm)", "note": "In HSE06 the program warned of a possible lower state, with a gap or unpaired spins, though true metals can get that warning too. None was searched for. The mean Hall coefficient's sign depends on the scattering: r²SCAN's for equal paths is the opposite of that for equal times, and so may be wrong. At 0 K, finer settings move r²SCAN's Hall tensor for equal times by over 5% of its largest component. In PBEsol the Hall tensor's terms change sharply with energy, which our row of energies may not resolve, so at 295 K it may be 10% off or more. ", "r²SCAN": -4.79, "PBEsol": -4.87, "LAK": -5.0, "HSE06": -3.85, "r²SCAN with spin–orbit coupling": 1.18}, {"member": "Lu5Pt3 (P6_3/mcm)", "note": "In HSE06 the program warned of a possible lower state, with a gap or unpaired spins, though true metals can get that warning too. None was searched for. For a field along at least one axis, the Hall coefficient's sign depends on the scattering. In r²SCAN its bands' parts of the mean Hall coefficient for equal paths nearly cancel, so unequal scattering could change even its sign. In LAK the Hall tensor's terms change sharply with energy, which our row of energies may not resolve, so at 295 K it may be 10% off or more.", "r²SCAN": 0.419, "PBEsol": 0.648, "LAK": 0.349, "HSE06": 0.454, "r²SCAN with spin–orbit coupling": -0.621}, {"member": "Lu5Tl3 (P6_3/mcm)", "note": "In HSE06 the program warned of a possible lower state, with a gap or unpaired spins, though true metals can get that warning too. None was searched for. The mean Hall coefficient's sign depends on the scattering: r²SCAN's for equal paths is the opposite of that for equal times, and so may be wrong. In r²SCAN its bands' parts of the mean Hall coefficient for equal paths nearly cancel, so unequal scattering could change even its sign.", "r²SCAN": 0.297, "PBEsol": 0.206, "LAK": 0.209, "HSE06": -0.585, "r²SCAN with spin–orbit coupling": -4.02}, {"member": "Lu5Pb3 (P6_3/mcm)", "note": "In HSE06 the program warned of a possible lower state, with a gap or unpaired spins, though true metals can get that warning too. None was searched for. In PBEsol, LAK and HSE06 the Hall tensor's terms change sharply with energy, which our row of energies may not resolve, so at 295 K it may be 10% off or more.", "r²SCAN": -5.24, "PBEsol": -7.94, "LAK": -5.07, "HSE06": -6.0, "r²SCAN with spin–orbit coupling": -11.1}]}, {"quantity": "the mean weak-field Hall coefficient at 295 K, for equal relaxation times, in 1e-10 m³/C", "methods_and_checks": ["Plane-wave PAW DFT, on perfect crystals at zero pressure, some of which may really be disordered, or stable only at another pressure or temperature. The main method is r²SCAN. Every method takes the main one's 0 K lattice. The transport is semiclassical, and the scattering isn't calculated: all states are assumed to have equal times. The mean is a third of the Hall tensor's trace, and is negative for electrons. Our Hall coefficients missed their lab check, which was fixed beforehand for equal paths. In 15 nonmagnetic compounds at room temperature, two of them silicides and none an aluminide, the main method's differed from the measured ones by a median 59%, with one sign wrong, and 5 of 14 elements' signs were wrong too. For equal times the compounds' differed by 57%, with no sign wrong. With the phonons' own scattering they differed by 39%, with no sign wrong, in the 14 that gave a value. Most of the measurements are of films or were read off figures, and three doubtful ones were left out. Other studies of three of our worst misses, which we looked for only afterwards, differ from those used by up to tenfold and lie nearer to ours, so these figures may overstate our errors up to twofold."], "members": [{"member": "Lu5Si3 (P6_3/mcm)", "note": "In HSE06 the program warned of a possible lower state, with a gap or unpaired spins, though true metals can get that warning too. None was searched for.", "r²SCAN": -20.1, "PBEsol": -22.8, "LAK": -19.0, "HSE06": -19.0, "r²SCAN with spin–orbit coupling": -22.9}, {"member": "Lu5Ga3 (P6_3/mcm)"}, {"member": "Lu5Ge3 (P6_3/mcm)", "note": "In HSE06 the program warned of a possible lower state, with a gap or unpaired spins, though true metals can get that warning too. None was searched for.", "r²SCAN": -18.9, "PBEsol": -22.5, "LAK": -17.4, "HSE06": -18.3, "r²SCAN with spin–orbit coupling": -22.3}, {"member": "Lu5In3 (P6_3/mcm)", "note": "In r²SCAN the search couldn't confirm that it has no lower, magnetic state. In HSE06 the program warned of a possible lower state, with a gap or unpaired spins, though true metals can get that warning too. None was searched for. For a field along at least one axis, the Hall coefficient's sign depends on the scattering. In r²SCAN its bands' parts of the mean Hall coefficient for equal paths nearly cancel, so unequal scattering could change even its sign. In r²SCAN and r²SCAN with spin–orbit coupling the Hall tensor's terms change sharply with energy, which our row of energies may not resolve, so at 295 K it may be 10% off or more.", "r²SCAN": 0.328, "PBEsol": 0.74, "LAK": 0.585, "HSE06": -1.56, "r²SCAN with spin–orbit coupling": -3.02}, {"member": "Lu5Sn3 (P6_3/mcm)", "note": "In HSE06 the program warned of a possible lower state, with a gap or unpaired spins, though true metals can get that warning too. None was searched for. At 0 K, finer settings move r²SCAN's Hall tensor for equal paths by over 5% of its largest component. In LAK and r²SCAN with spin–orbit coupling the Hall tensor's terms change sharply with energy, which our row of energies may not resolve, so at 295 K it may be 10% off or more. ", "r²SCAN": -16.1, "PBEsol": -20.4, "LAK": -15.9, "HSE06": -15.6, "r²SCAN with spin–orbit coupling": -19.4}, {"member": "Lu5Ir3 (P6_3/mcm)", "note": "In HSE06 the program warned of a possible lower state, with a gap or unpaired spins, though true metals can get that warning too. None was searched for. The mean Hall coefficient's sign depends on the scattering: r²SCAN's for equal paths is the opposite of that for equal times, and so may be wrong. At 0 K, finer settings move r²SCAN's Hall tensor for equal times by over 5% of its largest component. In PBEsol the Hall tensor's terms change sharply with energy, which our row of energies may not resolve, so at 295 K it may be 10% off or more. ", "r²SCAN": 0.676, "PBEsol": 0.403, "LAK": 1.07, "HSE06": -0.069, "r²SCAN with spin–orbit coupling": 0.605}, {"member": "Lu5Pt3 (P6_3/mcm)", "note": "In HSE06 the program warned of a possible lower state, with a gap or unpaired spins, though true metals can get that warning too. None was searched for. For a field along at least one axis, the Hall coefficient's sign depends on the scattering. In r²SCAN its bands' parts of the mean Hall coefficient for equal paths nearly cancel, so unequal scattering could change even its sign. In LAK the Hall tensor's terms change sharply with energy, which our row of energies may not resolve, so at 295 K it may be 10% off or more.", "r²SCAN": 1.86, "PBEsol": 1.75, "LAK": 1.96, "HSE06": 1.66, "r²SCAN with spin–orbit coupling": 2.81}, {"member": "Lu5Tl3 (P6_3/mcm)", "note": "In HSE06 the program warned of a possible lower state, with a gap or unpaired spins, though true metals can get that warning too. None was searched for. The mean Hall coefficient's sign depends on the scattering: r²SCAN's for equal paths is the opposite of that for equal times, and so may be wrong. In r²SCAN its bands' parts of the mean Hall coefficient for equal paths nearly cancel, so unequal scattering could change even its sign.", "r²SCAN": -4.66, "PBEsol": -3.73, "LAK": -5.03, "HSE06": -7.26, "r²SCAN with spin–orbit coupling": -11.6}, {"member": "Lu5Pb3 (P6_3/mcm)", "note": "In HSE06 the program warned of a possible lower state, with a gap or unpaired spins, though true metals can get that warning too. None was searched for. In PBEsol, LAK and HSE06 the Hall tensor's terms change sharply with energy, which our row of energies may not resolve, so at 295 K it may be 10% off or more.", "r²SCAN": -11.5, "PBEsol": -18.1, "LAK": -9.96, "HSE06": -12.2, "r²SCAN with spin–orbit coupling": -19.2}]}, {"quantity": "the transverse magnetoresistance at 295 K, in 10 T and for a path of 10 nm, in %", "methods_and_checks": ["Plane-wave PAW DFT, on perfect crystals at zero pressure, some of which may really be disordered, or stable only at another pressure or temperature. The main method is r²SCAN. Every method takes the main one's 0 K lattice. The transport is semiclassical, and the scattering isn't calculated: all states are assumed to have equal paths. It's a mean over three axes at right angles, and has no lab check."], "members": [{"member": "Lu5Si3 (P6_3/mcm)", "note": "In HSE06 the program warned of a possible lower state, with a gap or unpaired spins, though true metals can get that warning too. None was searched for.", "r²SCAN": 1.9, "PBEsol": 2.1, "LAK": 2.0, "HSE06": 1.8, "r²SCAN with spin–orbit coupling": 2.1}, {"member": "Lu5Ga3 (P6_3/mcm)"}, {"member": "Lu5Ge3 (P6_3/mcm)", "note": "In HSE06 the program warned of a possible lower state, with a gap or unpaired spins, though true metals can get that warning too. None was searched for.", "r²SCAN": 1.9, "PBEsol": 2.1, "LAK": 2.0, "HSE06": 1.9, "r²SCAN with spin–orbit coupling": 2.0}, {"member": "Lu5In3 (P6_3/mcm)", "note": "In r²SCAN the search couldn't confirm that it has no lower, magnetic state. In HSE06 the program warned of a possible lower state, with a gap or unpaired spins, though true metals can get that warning too. None was searched for.", "r²SCAN": 4.0, "PBEsol": 4.4, "LAK": 4.0, "HSE06": 3.9, "r²SCAN with spin–orbit coupling": 3.9}, {"member": "Lu5Sn3 (P6_3/mcm)", "note": "In HSE06 the program warned of a possible lower state, with a gap or unpaired spins, though true metals can get that warning too. None was searched for.", "r²SCAN": 3.1, "PBEsol": 3.3, "LAK": 3.8, "HSE06": 2.9, "r²SCAN with spin–orbit coupling": 3.0}, {"member": "Lu5Ir3 (P6_3/mcm)", "note": "In HSE06 the program warned of a possible lower state, with a gap or unpaired spins, though true metals can get that warning too. None was searched for.", "r²SCAN": 3.2, "PBEsol": 3.4, "LAK": 3.6, "HSE06": 3.6, "r²SCAN with spin–orbit coupling": 2.6}, {"member": "Lu5Pt3 (P6_3/mcm)", "note": "In HSE06 the program warned of a possible lower state, with a gap or unpaired spins, though true metals can get that warning too. None was searched for.", "r²SCAN": 2.6, "PBEsol": 2.6, "LAK": 2.6, "HSE06": 2.7, "r²SCAN with spin–orbit coupling": 2.2}, {"member": "Lu5Tl3 (P6_3/mcm)", "note": "In HSE06 the program warned of a possible lower state, with a gap or unpaired spins, though true metals can get that warning too. None was searched for.", "r²SCAN": 4.6, "PBEsol": 4.7, "LAK": 4.9, "HSE06": 4.7, "r²SCAN with spin–orbit coupling": 3.4}, {"member": "Lu5Pb3 (P6_3/mcm)", "note": "In HSE06 the program warned of a possible lower state, with a gap or unpaired spins, though true metals can get that warning too. None was searched for.", "r²SCAN": 2.8, "PBEsol": 3.0, "LAK": 3.2, "HSE06": 2.9, "r²SCAN with spin–orbit coupling": 2.2}]}]}